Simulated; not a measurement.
{"material": "SnP₃ on Si(110)", "family": "metallic compounds on silicon and germanium", "design": {"semiconductor": "Si", "face": "(110)", "contact": "SnP3"}, "name": "SnP₃ on Si(110)", "semiconductor": "Si", "semiconductor_face": "(110)", "contact": "SnP3", "contact_structure": "relaxed from COD 1527463", "contact_space_group": "R-3m", "spin": "none, so any magnetic order is left out", "terminating_element": null, "segregated_element": null, "method": "Periodic cells of alternating semiconductor and contact, each with two interfaces and its own orientation of the contact, which takes the strain. The learned potential PET-MAD chose each cell's endings and arrangement. Our DFT code then relaxed all but the semiconductor's middle in r²SCAN (PAW, 480 eV). A barrier joins r²SCAN's Fermi level to the bulk's HSE06 band edges through the electrostatic potential in that middle, with spin–orbit coupling in the valence edge. It and the interface energy are means of the cell's two interfaces. The interface energy is against the bulk semiconductor and the strained contact, whose strain energy is the learned potential's, at the chemical potentials given, which are in the middle of any range that is left free, and against the pure element for any added atoms. That with no reservoir has each cell at the potentials that favour it least, of those that the two crystals allow. A relaxation has settled once its forces are under 0.12 eV/Å and the next step promises under 0.03 eV, or once they are under 0.35 eV/Å and two steps have gained under 0.03 eV.", "check_against_measurements": {"summary": "This method failed its comparison with measurements on such contacts. Against published barriers of 12 compound contacts on Si and Ge, half of them sputtered nitrides and most with one reading, it was 0.30 eV off (root mean square). The difference between two contacts was 0.36 eV off, which is worse than the 0.26 eV of predicting none, and had the right sign in only 7 of 18 pairs that differ by 0.2 eV or more. Three of the nitrides, including the worst miss, had an amorphous layer at the interface, which the calculation lacks, but it fails without them too. SiGe and interface energies are unchecked. So these values are this method's, and aren't known to be a real contact's.", "properties": {}}, "notes": ["with one cell, the barrier is that of the arrangement found, and another search could give a different one", "every interface is clean and at 0 K; the search lets the outer 3 to 4 Å of each crystal mix, which for a reactive metal can take up most or all of the contact, as that may be only 11 Å thick", "the search is short and can miss the lowest arrangement, and the barriers have no image lowering or band bending", "the k-mesh is shifted to leave out the zone's centre, so states at a band's very edge aren't sampled; a negative barrier means that the Fermi level lies in the band, and its size is rough", "VASP supplied the band edges' small steps from the k-mesh to the true extrema, and the spin–orbit shift"], "caution": "Some of these results are doubtful; see the notes after them.", "electron_barrier_eV": 0.23, "hole_barrier_eV": 0.88, "hse06_band_gap_eV": 1.12, "interface_energy_J_per_m2": 0.41, "interface_energy_with_no_reservoir_J_per_m2": 0.43, "values_are": "means over the cells", "cells_without_a_result": 0, "barrier_standard_error_eV": 0.14, "barrier_standard_error_is": "from the 0.14 eV by which such a contact's cells usually scatter", "chemical_potentials_against_the_elements_eV": {"Si": 0.0, "Sn": -0.11, "P": -0.04}, "cells": [{"contact_face": "(01-12)", "contact_strains_percent": [3.9, -2.5], "area_angstrom2": 41.8, "formula": "P21Si54Sn6", "electron_barrier_eV": 0.23, "hole_barrier_eV": 0.88, "interface_energy_J_per_m2": 0.41, "rough_electron_barriers_at_the_semiconductors_upper_and_lower_faces_from_the_field_in_its_middle_eV": [0.1, 0.36], "k_mesh": [6, 4, 1], "largest_force_eV_per_angstrom": 0.063, "relaxation_settled": true, "thickest_mixed_layer_angstrom": 0.0, "contact_atoms": 27, "contact_atoms_over_3.6_angstrom_from_the_semiconductors": 20, "structure_from_the_learned_potential": {"lattice_angstrom": [[0.0, 5.44, 0.0], [-7.693, 0.0, 0.0], [3.688, -1.237, 40.048]], "species": ["P", "Sn", "Sn", "P", "P", "P", "P", "P", "Si", "Si", "Si", "Si", "Si", "Si", "Si", "Si", "Si", "Si", "Si", "Si", "Si", "Si", "Si", "Si", "Si", "Si", "Si", "Si", "Si", "Si", "Si", "Si", "Si", "Si", "Si", "Si", "Si", "Si", "Si", "Si", "Si", "Si", "Si", "Si", "Si", "Si", "Si", "Si", "Si", "Si", "Si", "Si", "Si", "Si", "Si", "Si", "Si", "Si", "Si", "Si", "Si", "Si", "P", "P", "P", "P", "Sn", "Sn", "P", "P", "P", "P", "P", "P", "Sn", "Sn", "P", "P", "P", "P", "P"], "cartesian_positions_angstrom": [[-1.889, 1.823, -17.233], [-5.74, 1.898, -16.887], [-1.898, 4.61, -16.735], [-5.746, 4.694, -16.347], [-3.961, 4.213, -15.118], [-7.532, 4.211, -15.118], [-1.905, 1.499, -13.514], [-5.751, 1.522, -13.512], [-7.654, 0.183, -13.359], [-3.848, 0.183, -13.357], [-1.91, 2.718, -11.582], [-5.757, 2.738, -11.578], [-3.829, 4.11, -11.549], [0.01, 4.111, -11.55], [-5.759, 1.372, -9.638], [-1.913, 1.376, -9.63], [-3.835, 5.444, -9.609], [0.008, 5.445, -9.609], [-5.764, 2.725, -7.702], [-1.917, 2.726, -7.696], [-3.84, 4.085, -7.688], [-7.686, 4.086, -7.688], [-5.766, 1.364, -5.775], [-1.919, 1.362, -5.773], [-3.844, 0.003, -5.766], [0.004, 0.003, -5.766], [-3.846, 4.08, -3.846], [0.0, 4.08, -3.846], [-1.923, 2.72, -3.846], [-5.77, 2.72, -3.846], [-1.923, 1.36, -1.923], [-5.77, 1.36, -1.923], [0.0, 0.0, -1.923], [-3.846, 0.0, -1.923], [0.0, 4.08, 0.0], [-3.846, 4.08, 0.0], [-5.77, 2.72, 0.0], [-1.923, 2.72, 0.0], [-5.77, 1.36, 1.923], [-1.923, 1.36, 1.923], [-3.846, 0.0, 1.923], [0.0, 0.0, 1.923], [-3.846, 4.08, 3.846], [0.0, 4.08, 3.846], [-1.923, 2.72, 3.846], [-5.77, 2.72, 3.846], [-1.929, 1.356, 5.773], [-5.772, 1.358, 5.77], [-0.005, -0.009, 5.766], [-3.851, 0.006, 5.775], [-7.703, 4.039, 7.67], [-5.74, 2.721, 7.694], [-1.968, 2.716, 7.701], [-3.849, 4.106, 7.713], [-0.02, 0.133, 9.437], [-5.735, 1.33, 9.598], [-1.982, 1.36, 9.638], [-3.851, 5.315, 9.753], [-7.683, 4.24, 11.281], [-5.981, 2.654, 11.509], [-1.742, 2.704, 11.561], [-3.902, 3.855, 11.748], [-7.649, 1.978, 13.006], [-4.127, 0.03, 13.33], [-7.703, 5.245, 13.354], [-5.866, 4.986, 14.609], [-2.195, 5.116, 15.142], [-5.921, 2.388, 15.278], [-2.036, 2.446, 15.545], [-0.298, 2.383, 16.956], [-3.722, 2.4, 17.018], [-3.765, 0.215, 17.419], [-0.309, 0.189, 17.366], [-2.016, 0.12, 18.813], [-5.916, 0.108, 19.106], [-2.064, 2.939, 19.314], [-5.895, 2.904, 19.549], [-4.186, 2.834, 20.993], [-7.605, 2.831, 20.989], [-7.63, 0.647, 21.408], [-4.158, 0.649, 21.412]]}, "structure_relaxed_in_r2scan": {"lattice_angstrom": [[0.0, 5.44, 0.0], [-7.693, 0.0, 0.0], [3.689, -1.166, 40.189]], "species": ["P", "Sn", "Sn", "P", "P", "P", "P", "P", "Si", "Si", "Si", "Si", "Si", "Si", "Si", "Si", "Si", "Si", "Si", "Si", "Si", "Si", "Si", "Si", "Si", "Si", "Si", "Si", "Si", "Si", "Si", "Si", "Si", "Si", "Si", "Si", "Si", "Si", "Si", "Si", "Si", "Si", "Si", "Si", "Si", "Si", "Si", "Si", "Si", "Si", "Si", "Si", "Si", "Si", "Si", "Si", "Si", "Si", "Si", "Si", "Si", "Si", "P", "P", "P", "P", "Sn", "Sn", "P", "P", "P", "P", "P", "P", "Sn", "Sn", "P", "P", "P", "P", "P"], "cartesian_positions_angstrom": [[-1.898, 1.828, -17.309], [-5.747, 1.893, -16.973], [-1.903, 4.617, -16.77], [-5.75, 4.704, -16.364], [-3.979, 4.206, -15.133], [-7.523, 4.207, -15.133], [-1.909, 1.512, -13.52], [-5.754, 1.514, -13.491], [-7.663, 0.174, -13.368], [-3.846, 0.172, -13.368], [-1.911, 2.716, -11.579], [-5.757, 2.738, -11.564], [-3.827, 4.109, -11.554], [0.006, 4.109, -11.554], [-5.759, 1.373, -9.632], [-1.913, 1.375, -9.632], [-3.834, 5.443, -9.611], [0.008, 5.443, -9.611], [-5.762, 2.723, -7.698], [-1.916, 2.726, -7.699], [-3.841, 4.086, -7.688], [-7.684, 4.086, -7.689], [-5.765, 1.363, -5.772], [-1.919, 1.364, -5.774], [-3.842, 0.003, -5.766], [0.004, 0.003, -5.767], [-3.846, 4.08, -3.846], [0.0, 4.08, -3.846], [-1.923, 2.72, -3.846], [-5.77, 2.72, -3.846], [-1.923, 1.36, -1.923], [-5.77, 1.36, -1.923], [0.0, 0.0, -1.923], [-3.846, 0.0, -1.923], [0.0, 4.08, 0.0], [-3.846, 4.08, 0.0], [-5.77, 2.72, 0.0], [-1.923, 2.72, 0.0], [-5.77, 1.36, 1.923], [-1.923, 1.36, 1.923], [-3.846, 0.0, 1.923], [0.0, 0.0, 1.923], [-3.846, 4.08, 3.846], [0.0, 4.08, 3.846], [-1.923, 2.72, 3.846], [-5.77, 2.72, 3.846], [-1.93, 1.356, 5.772], [-5.775, 1.358, 5.771], [-0.006, -0.015, 5.769], [-3.852, 0.005, 5.773], [-7.708, 4.032, 7.673], [-5.738, 2.718, 7.693], [-1.975, 2.709, 7.699], [-3.852, 4.108, 7.713], [-0.025, 0.125, 9.442], [-5.733, 1.327, 9.595], [-1.994, 1.356, 9.632], [-3.857, 5.3, 9.759], [-7.685, 4.218, 11.28], [-5.97, 2.643, 11.514], [-1.746, 2.68, 11.564], [-3.895, 3.851, 11.767], [-7.657, 1.956, 12.994], [-4.128, 0.052, 13.305], [-7.687, 5.239, 13.349], [-5.866, 5.006, 14.588], [-2.183, 5.087, 15.126], [-5.865, 2.387, 15.229], [-2.047, 2.44, 15.532], [-0.3, 2.368, 16.93], [-3.718, 2.38, 17.016], [-3.772, 0.193, 17.437], [-0.299, 0.173, 17.373], [-2.009, 0.086, 18.794], [-5.914, 0.142, 19.147], [-2.056, 2.919, 19.306], [-5.888, 2.975, 19.628], [-4.162, 2.899, 21.029], [-7.619, 2.896, 21.023], [-7.638, 0.721, 21.464], [-4.172, 0.72, 21.46]]}}], "notes_on_the_results": {"notes": ["at electron barriers under 0.11 eV the Fermi level is inside r²SCAN's own conduction band, whose electrons may hold the barrier up"]}, "run_times": ["structure search with the learned potential PET-MAD, 2 runs (81 to 124 atoms): 435 to 681 s each on 16 vCPUs (AMD EPYC).", "r²SCAN relaxation in our DFT code (81 atoms): 42 s on 16 vCPUs (Intel Xeon).", "r²SCAN single point in our DFT code (81 atoms): 104 s on 16 vCPUs (AMD EPYC)."]}